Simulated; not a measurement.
{"formula": "LaMgAgZn", "space_group": "F-43m", "property": "relaxed structure and formation energy", "method": {"name": "r²SCAN", "program": "dft", "known_error": "On alloys and other crystals with few anions or none in our tests, it missed measured formation enthalpies by 0.05 eV per atom and volumes by 1.5% on average. Its competing phases and elements may have used any of our builds. Put on one zero, their energies agreed within 0.13 meV per atom in nine of ten, but about one magnetic run in fifty ended in another state."}, "notes": ["A learned potential took the relaxation's first steps, and DFT finished it. No distortion of lower symmetry was looked for, except any that an order of spins or orbitals brings, so the crystal may be unstable against one.", "The hull is built from a list of measured and predicted phases of these elements, in the same method. Most of those were relaxed by a learned potential and then loosely by DFT, which in a few left the potential's cell as it was.", "In our tests the cohesive energies of 22 transition metals missed by 0.4 eV per atom on average, and a compound carries its elements' errors in proportion.", "The states at the Fermi level are averaged over about 0.1 eV.", "The formation energy is relative to double hcp La, hcp Mg, fcc Ag and hcp Zn.", "Our list of phases has no other structure of this formula, so none was compared."], "structure": {"cell": {"a": 7.148}, "sites": [["La", "4a", 0, 0, 0], ["Mg", "4b", 0.5, 0.5, 0.5], ["Ag", "4c", 0.25, 0.25, 0.25], ["Zn", "4d", 0.75, 0.75, 0.75]], "relaxed_in": "r²SCAN", "before_relaxation": {"source": "a calculated one from the Alexandria database", "space_group": "F-43m", "cell": {"a": 7.178}, "sites": [["La", "4a", 0, 0, 0], ["Mg", "4b", 0.5, 0.5, 0.5], ["Ag", "4c", 0.25, 0.25, 0.25], ["Zn", "4d", 0.75, 0.75, 0.75]]}}, "values": {"formation_energy_eV_per_atom": -0.305, "energy_above_hull_meV_per_atom": 5, "cohesive_energy_eV_per_atom": 2.8, "band_gap_eV": 0.0, "states_at_fermi_level_per_eV_per_atom": 0.48, "unenhanced_sommerfeld_coefficient_mJ_per_K2_per_mol_of_atoms": 1.12, "density_g_per_cm3": 6.12, "volume_Å3_per_atom": 22.82, "magnetic_order": "none", "dimensions_of_bonding": 3, "is_polar": false, "nearest_neighbours_Å": {"La–Ag": 3.09, "La–Zn": 3.09, "Mg–Ag": 3.09}, "neighbours": {"La": "4 Ag at 3.09 Å, 4 Zn at 3.09 Å and 6 Mg at 3.57 Å", "Mg": "4 Ag at 3.09 Å, 4 Zn at 3.09 Å and 6 La at 3.57 Å", "Ag": "4 Mg at 3.09 Å and 4 La at 3.09 Å", "Zn": "4 La at 3.09 Å and 4 Mg at 3.09 Å"}, "shortest_distances_of_other_pairs_Å": {"Ag–Zn": 3.57}, "lowest_mixture_of_other_formulas": [{"formula": "LaMgZn2", "space_group": "Fm-3m", "share_of_atoms": 0.333, "formation_energy_eV_per_atom": -0.341, "structure_is_from": "the Materials Project"}, {"formula": "LaMg2Ag4", "space_group": "I4/mmm", "share_of_atoms": 0.292, "formation_energy_eV_per_atom": -0.273, "structure_is_from": "OQMD"}, {"formula": "LaMgAg", "space_group": "P-62m", "share_of_atoms": 0.25, "formation_energy_eV_per_atom": -0.268, "structure_is_from": "the Materials Project"}, {"formula": "LaZn2", "space_group": "Imma", "share_of_atoms": 0.125, "formation_energy_eV_per_atom": -0.4, "structure_is_from": "the Materials Project"}], "energy_above_that_mixture_meV_per_atom": 5}, "notes_on_the_results": {"notes": ["No lower state came from starting with parallel or opposed spins."]}, "run_times": {"relaxation_and_ground_state": ["The learned potential PET-MAD, first guess at the structure, which DFT may not use (4 atoms): 21 s on 4 vCPUs (AMD EPYC).", "r²SCAN single point, 9 runs: from 5 s (4 atoms, 7×7×7 k-mesh, light settings) to 23 s (8 atoms, 256 k-points, spin-polarised, light settings) on 4 vCPUs (AMD EPYC), summing to 86 s.", "r²SCAN relaxation, 2 runs (4 atoms): 8 s (432 k-points, 2 steps) and 16 s (13×13×13 k-mesh, 4 steps) on 4 vCPUs (AMD EPYC).", "r²SCAN single point with band energies (4 atoms, 8×8×8 k-mesh, bands at 96 k-points): 11 s on 4 vCPUs (AMD EPYC).", "Together these used 9.5 vCPU-minutes."]}}